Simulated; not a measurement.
{"property": "adsorption energy", "adsorbate": "XeF2", "adsorbate_name": "xenon difluoride", "adsorbate_formula": "F2Xe", "surface": "a free monolayer of WS₂", "series": ["Adsorption of fluorinating gases on a free monolayer of WS₂, changing the gas", "Adsorption of XeF2 on layered materials, changing the material"], "definition": "The energy of the slab with one adsorbate, less those of the relaxed clean slab and the free adsorbate, so that a negative one means binding. It has no zero-point, thermal or spin–orbit term.", "method": "Plane-wave PAW DFT, with a dipole correction and Gaussian smearing of 0.01 eV, extrapolated to none. r²SCAN+rVV10 relaxed the slabs at a cutoff of 570 eV with a shifted 2×2 mesh. rev-vdW-DF2, RPBE-D3, HSE06-D3 and ωB97M-V are self-consistent single points on those structures, at 510 eV (570 for ωB97M-V). D3 is the dftd3 library's, with zero damping for RPBE and Becke–Johnson damping for HSE06. The free adsorbate is in a box, at Γ. The DFT code's cutoffs are the middle of a smooth edge, and its single points have its search for lower electronic states. The slab's runs have no spin, and that with the adsorbate was tested for a magnetic state.", "slab": "The sheet has the bulk crystal's lattice, and one atom is held so that it can't drift. Its cell has 32 S and 16 W, and one adsorbate on one side, which is 0.72 per nm².", "search": "The learned potential PET-MAD with D3 proposed poses from 80 starts and 24 further moves. DFT took a few steps in 10 trials, and went on to relax 4. The search was for the whole molecule, and didn't look for its reactions, whose products may lie much lower. Starts were put in contact, so a barrier may lie between the gas and a structure here.", "known_errors": "Against 9 measured energies of hydrocarbons, N₂ and CO on graphite or graphene, r²SCAN+rVV10 passed our check. It missed them by 0.01 eV on average (3% of their mean), and changes between like cases by 0.02 eV (7%). The other methods' errors in the energies were 6% in rev-vdW-DF2 and 6% in RPBE-D3. None of those adsorbates had F or Xe, so this case counts as unchecked. In 76 adsorptions of molecules on silicon and, less often, its oxide and nitride, mostly weak ones, the mean differences from our values corrected to CCSD(T) were 8% (0.05 eV) for r²SCAN+rVV10, 10% for rev-vdW-DF2, 12% for ωB97M-V, 15% for RPBE-D3 and 17% for HSE06-D3. In 70 random cases, two searches that were at least as thorough as this one differed by over 0.05 eV in five (by up to 1.2 eV, or about 50%), and in a sixth only one of them found a minimum with the molecule whole. So a lower structure is missed in a few per cent or more. In 25 cases, 1.3 to 2 times the area moved the energy by 0.02 eV on average (1%), and 0.19 at most. In 27 cases on nine crystalline faces, a slab half as thick again moved it by 0.01 eV on average (1%) and 0.08 at most, but on rutile TiO₂(110) the thickness moved it by up to 0.3 eV (12%).", "adsorption_energy_eV": {"r²SCAN+rVV10": -0.27, "rev-vdW-DF2": -0.23, "RPBE-D3": -0.26, "HSE06-D3": -0.38, "ωB97M-V": -0.3}, "agreement": "The 5 functionals agree on the sign. They span 0.15 eV, or 56% of r²SCAN+rVV10's value.", "in_r²SCAN+rVV10": {"geometry": {"about": "A bond here is a distance within 0.4 Å of the sum of two covalent radii, or 0.3 Å with H.", "binding": "No atom of it is within bonding distance of the surface, and it has no ordinary hydrogen bond.", "pair_that_comes_nearest_to_a_bond_ang": {"adsorbate Xe to surface S": 3.76}, "height_of_its_lowest_F_over_the_outermost_S_ang": 2.79, "its_most_changed_bonds_free_and_adsorbed_ang": {"Xe–F": [[1.993, 2.001], [1.993, 1.994]]}, "largest_move_in_the_slab_but_for_H_ang": {"S": 0.01}, "shortest_distance_to_its_periodic_images_ang": 9.57}, "parts_of_the_energy_eV": {"straining_the_slab": 0.0, "straining_the_adsorbate": 0.0, "joining_the_two_in_those_shapes": -0.27}, "rVV10's_term_within_the_whole_eV": -0.19, "bader_charges_e": {"net_on_the_adsorbate's_atoms": -0.02}, "dipole_of_the_free_adsorbate_debye": 0.0, "shift_of_the_vacuum_level_on_adsorption_eV": 0.0, "vibrations": {"about": "Harmonic and unscaled. The slab is fixed. Modes against the surface are rough, and those under 100 cm⁻¹ aren't listed.", "free_per_cm": [549, 508, 209, 208], "adsorbed_per_cm": [537, 500, 211, 207], "change_of_zero_point_energy_on_adsorption_eV": 0.01}, "structure": {"about": "In Å, from the slab's nearest atom, with z along the outward normal.", "cell_ang": [[12.682, 0.0, 0.0], [-6.341, 10.983, 0.0], [0.0, 0.0, 24.0]], "adsorbate": ["Xe 3.16 -1.81 3.29", "F 4.84 -2.77 3.78", "F 1.48 -0.85 2.78"], "nearest_atoms_of_the_slab": ["S 0.00 0.00 0.00", "S 3.17 0.00 0.00", "S 1.58 -2.75 0.00", "S 4.76 -2.75 0.00", "S 1.59 2.74 0.00", "S -1.58 -2.75 0.00", "W 1.59 0.91 -1.56", "W 0.00 -1.83 -1.56", "W 3.17 -1.83 -1.56", "S 7.93 -2.75 0.00"]}}, "orbital_levels_from_the_vacuum_eV": {"about": "A thin slab's edges differ from a thick crystal's, and may be those of either face. An empty level within 1.2 eV of the vacuum is left out.", "r²SCAN+rVV10": {"clean_slab_over_the_whole_zone": {"highest_filled": -5.95, "lowest_empty": -3.98}, "free_adsorbate": {"highest_filled": -8.55, "lowest_empty": -3.85}, "clean_slab_on_the_mesh": {"highest_filled": -6.01, "lowest_empty": -3.9}, "with_the_adsorbate_on_the_mesh": {"highest_filled": -6.0, "lowest_empty": -3.93, "shares_of_those_on_the_adsorbate": [0.0, 0.86]}}, "HSE06": {"clean_slab_over_the_whole_zone": {"highest_filled": -6.12, "lowest_empty": -3.79}, "free_adsorbate": {"highest_filled": -9.5, "lowest_empty": -3.48}, "clean_slab_on_the_mesh": {"highest_filled": -6.19, "lowest_empty": -3.69}, "with_the_adsorbate_on_the_mesh": {"highest_filled": -6.19, "lowest_empty": -3.69, "shares_of_those_on_the_adsorbate": [0.0, 0.0]}}}, "runs_below": "They are those on the slab with its adsorbate, and any that ran out of memory. The references' had like inputs, and are left out with their warnings. The first steps were stopped after six on purpose, which the DFT code can call a failure.", "run_times": ["search for poses with the learned potential PET-MAD-S 1.6.0 and D3 (51 atoms): 271 s on 16 vCPUs (Intel Xeon).", "r²SCAN+rVV10 first steps from several poses in the DFT code, 3 runs (51 atoms): 208 to 1,038 s each on 8 vCPUs (AMD EPYC, Intel Xeon).", "r²SCAN+rVV10 relaxation, 2 runs (51 atoms): 63 to 90 s each on 8 vCPUs (Intel Xeon).", "r²SCAN+rVV10 forces at displaced structures, for vibrations, in the DFT code (51 atoms): 490 s on 8 vCPUs (AMD EPYC).", "r²SCAN+rVV10 single point, 2 runs (51 atoms): 217 to 282 s each on 8 vCPUs (AMD EPYC).", "rev-vdW-DF2 and RPBE single points (51 atoms): 68 s on 8 vCPUs (Intel Xeon).", "HSE06 single point (51 atoms): 899 s on 8 vCPUs (Intel Xeon).", "run in the DFT code that needed more memory: 1,845 s on 8 vCPUs (AMD EPYC).", "ωB97M-V single point (51 atoms): 2,329 s on 16 vCPUs (Intel Xeon)."]}